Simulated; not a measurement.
{"film": "amorphous In–Ga–Zn oxide (In:Ga:Zn = 2:1:3)", "defect": "one added H", "method": "Plane-wave PAW DFT in VASP 6.6.1, with the potentials In_d, Ga_d_GW, Zn, O and H, at 450 eV, in a periodic amorphous cell of about 72 metal atoms, made self-consistent at the one k-point (¼, ¼, ¼). Each run begins with a rough one in PBEsol, which in a charged cell gives a BRMIX warning, as it starts from neutral atoms. Every run is a single point at a structure that r²SCAN relaxed in our DFT code, in a cell that a learned potential had quenched. A defect's structure is a minimum from a search about one site. It needn't be the lowest there, nor its charge the stable one. The cell has one defect for about 100 O, and a uniform background cancels any charge. Its O are matched to the perfect film's by the least movement, which also names any vacant site, and a distance from the defect is from the nearest of that site and its H. r²SCAN and LAK are meta-GGAs, and HSE06 is a screened hybrid. A quadrupole coupling, as NMR sees it, is C_Q = eQV_zz/h, where V_zz is the largest principal value in size of the electric field gradient at the nucleus, with the atoms at rest and no spin. η is that tensor's asymmetry, from 0 to 1, and near 1 the sign of C_Q means little. Q is 2.85783 for ²H, −25.58 for ¹⁷O, 772 for ¹¹⁵In, 107 for ⁷¹Ga and 122 for ⁶⁷Zn, in mb (Pyykkö, Mol. Phys. 116, 1328, 2018), the last good to 8%. The cores are frozen, so their polarisation is left out. The atoms described are any H, any hydroxyl's O, the nearest metal to any H on metal and, where electrons are trapped, the nearby metal or pair of metals whose spheres gain most s electrons in r²SCAN. Beside an H, those must also match the metals that hold the electrons in our DFT code. If that leaves no O or no metal, the most changed one is added, which is that within 4 Å whose 1s level the defect moves most, up or down. In, Ga and Zn count as bonded to O within 2.65, 2.35 and 2.5 Å, and to H within 2.45, 2.2 and 2.25, and H to O within 1.3.", "film's_making": "The film is modelled by 7 cubic, periodic and stoichiometric cells of 162 atoms, with no surface and no hydrogen of their own. A learned potential cooled each from a melt, at 10 K/ps from 1,900 to 700 K, at no pressure. 3 more of this film's cells were dropped for beginning to crystallise. r²SCAN relaxed the cells to zero pressure, though a cube keeps a shear stress of about 1 GPa, and aged them: it put a vacancy (neutral, and +2) or a proton at each O, or a hydride beside each metal atom, relaxed, undid that and relaxed again, and kept any form that was over 0.04 eV lower with no O–O or metal–metal bond. A wider search can still find lower ones. A sputtered or ALD film isn't made so, and its structure may differ.", "known_errors": "Against PySCF's r²SCAN with all electrons in 11 small molecules, the gradients at In, Ga and Zn were on average 10 to 12% too small with the usual potentials, and 2 to 4% with semicore ones, which free the next s and p shells. With either they were about 4% too small at O, and 3% too large at H. In four cells of amorphous InGaZnO₄, semicore potentials raised In's by 10%, Ga's by 9% and Zn's by 4%. No value here is corrected for that. In five defects' cells with the usual potentials, a cutoff of 600 eV or four k-points moved an element's in r²SCAN by under 1% on average. No larger cell was tried, and no second code has repeated a film.", "lab_check": "Against seven measured couplings of Zn, Ga and O in crystalline oxides and hydroxides, r²SCAN's median miss was 20%, which misses our bar of 15%, LAK's 20% and HSE06's 18%. r²SCAN's were 20 to 26% too small at three Ga, 43% at the one Zn, and up to 17% too large at three O. With semicore potentials, which we tried afterwards, its median miss was 18%. We found none at In or H, or in a film.", "series": "Quadrupole couplings: added H atoms in amorphous In–Ga–Zn oxide (In:Ga:Zn = 2:1:3)", "cell": {"name": "cell 7, site 72", "atoms_with_no_defect": "In24 Ga12 Zn36 O90", "side_Å": 12.76, "film's_density_g/cm³": 6.06}, "charge": "−1", "hydrogen_is": "H on metal", "atoms_within_4_Å_of_the_defect_or_described_below,_by_their_numbers_in_this_cell,_xyz_in_Å": "H 162: 0.00 0.00 0.00; Ga 25: -1.07 1.08 0.64; In 19: 1.87 -0.39 0.29; O 91: -0.88 -0.20 2.24; O 131: -1.21 1.74 -1.16; O 95: 1.85 0.26 -1.74; Zn 37: 0.20 1.14 -2.47; O 79: 1.26 -2.40 -0.42; O 72: -2.14 -1.85 -0.52; O 119: 2.21 1.52 1.12; Zn 45: -0.56 -2.91 0.02; O 153: -0.36 -0.75 -2.95; O 107: -2.97 0.68 0.63; Ga 31: -2.00 -1.10 -2.18; Zn 52: 1.30 -1.69 -2.35; O 101: 2.03 -1.07 2.22; O 121: -0.83 2.58 1.71; In 5: -2.54 -1.36 1.60; Zn 68: 0.37 -1.78 2.92; Zn 57: -0.47 1.44 3.25; O 144: -0.95 -2.96 1.96; Zn 38: -3.26 1.30 -1.25; Zn 48: 2.25 2.98 -0.06; O 114: 1.12 3.36 -1.53; Zn 59: -0.83 3.61 -1.23", "about_this_form": ["This form came from a search for H on metal, which usually isn't the lowest at this charge: in r²SCAN a hydroxyl beside a metal–metal bond is often lower."], "nuclei": [{"nucleus": "²H of atom 162", "is": "an H on metal", "neighbours_(and_how_many_O_each_metal_has)": "Ga at 1.65 Å (4 O), In at 1.93 Å (5 O); nearest O at 2.41 and 2.42 Å", "C_Q_MHz": {"r²SCAN": 0.074, "LAK": 0.077, "HSE06": 0.076}, "η": {"r²SCAN": 0.2, "LAK": 0.2, "HSE06": 0.21}}, {"nucleus": "¹⁷O of atom 91", "is": "the most changed O within 4 Å", "neighbours_(and_how_many_O_each_metal_has)": "Zn at 1.98 Å (4 O), Ga at 2.05 Å (4 O), In at 2.12 Å (6 O), Zn at 2.13 Å (5 O)", "from_the_defect_Å": 2.41, "in_the_perfect_film": "Ga at 1.89 Å (4 O), Zn at 2.15 Å (4 O), In at 2.25 Å (6 O), In at 2.30 Å (5 O)", "moved_from_there_Å": 0.82, "in_the_perfect_film_in_r²SCAN": {"C_Q_MHz": 1.2, "η": 0.96}, "C_Q_MHz": {"r²SCAN": 3.99, "LAK": 3.81, "HSE06": 4.17}, "η": {"r²SCAN": 0.3, "LAK": 0.27, "HSE06": 0.33}}, {"nucleus": "⁷¹Ga of atom 25", "is": "the nearest metal to an H on metal", "neighbours": "O at 1.85, 1.93, 1.94 and 2.05 Å; H at 1.65 Å; nearest metal Zn at 2.70 Å", "from_the_defect_Å": 1.65, "in_the_perfect_film": "O at 1.79, 1.82, 1.87 and 1.89 Å; nearest metal Zn at 2.73 Å", "moved_from_there_Å": 0.43, "in_the_perfect_film_in_r²SCAN": {"C_Q_MHz": 17.2, "η": 0.86}, "C_Q_MHz": {"r²SCAN": -12.7, "LAK": -12.8, "HSE06": -12.8}, "η": {"r²SCAN": 0.95, "LAK": 0.95, "HSE06": 0.98}}], "other_atoms_within_4_Å": {"columns": "the atom (and its neighbours), its distance from the defect in Å, C_Q in MHz in the perfect film in r²SCAN, the same here in r²SCAN, LAK and HSE06, and η here in r²SCAN", "rows": ["In 19 (5 O and 1 H, was 5 O) 1.93 396 262 259 276 0.79", "O 131 (GaZn3, was GaZn2) 2.42 4.68 1.63 1.59 1.66 0.87", "O 95 (In2Zn2) 2.55 2.92 2.42 2.24 2.60 0.47", "Zn 37 (4 O) 2.73 -18.7 -11.4 -11.6 -12.1 0.89", "O 79 (InZn3) 2.74 -1.68 2.20 2.09 2.25 0.77", "O 72 (InGaZn) 2.88 -4.21 -4.16 -3.96 -4.32 0.49", "O 119 (In2Zn) 2.91 4.35 4.74 4.38 5.00 0.55", "Zn 45 (4 O) 2.96 -12.6 10.3 10.5 10.7 0.93", "O 153 (Ga2Zn2) 3.06 -2.73 -2.70 -2.68 -2.73 0.84", "O 107 (InGaZn2) 3.11 -1.40 2.60 2.45 2.68 0.86", "Ga 31 (4 O) 3.15 19.5 17.6 17.8 18.4 0.60", "Zn 52 (5 O) 3.17 7.7 10.2 10.3 10.2 0.55", "O 101 (In2Zn) 3.19 5.27 5.74 5.34 6.00 0.62", "O 121 (InGaZn) 3.20 4.83 4.63 4.28 4.86 0.71", "In 5 (6 O) 3.30 -192 228 225 240 0.24", "Zn 68 (5 O, was 4 O) 3.44 19.5 13.5 13.8 14.0 0.78", "Zn 57 (4 O) 3.59 -25.5 16.6 16.7 16.8 0.82", "O 144 (In2Zn2) 3.67 2.38 -2.15 -1.93 -2.40 0.67", "Zn 38 (4 O) 3.73 25.0 23.5 24.0 24.2 0.31", "Zn 48 (4 O) 3.73 -23.5 -25.7 -25.9 -26.8 0.97", "O 114 (GaZn2) 3.86 3.24 3.55 3.31 3.70 0.37", "Zn 59 (4 O) 3.90 -16.9 -19.9 -20.2 -20.9 0.21"]}, "run_times": ["r²SCAN ground state, with core levels and field gradients, in VASP, 2 runs (162 to 163 atoms): 465 to 627 s each on 16 vCPUs (AMD EPYC, Intel Xeon).", "LAK ground state, with core levels and field gradients, in VASP (163 atoms): 720 s on 16 vCPUs (Intel Xeon).", "HSE06 ground state, with core levels and field gradients, in VASP (163 atoms): 3,079 s on 16 vCPUs (Intel Xeon)."]}